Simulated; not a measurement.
{"formula": "BaTe3", "space_group": "P-42_1m", "property": "Seebeck coefficient against doping and temperature", "of": {"carriers": "electrons"}, "method": {"name": "Boltzmann equation at a constant relaxation time, on r²SCAN's bands with spin–orbit coupling and without rVV10", "program": "The DFT code and BoltzTraP2 26.3.1"}, "notes": ["BoltzTraP2 interpolated the bands from 238 k-points that symmetry leaves distinct, and misses further points near the edges by about 2 meV.", "Each mass is that of one parabolic band with as many electrons and the same conductivity or Seebeck coefficient. Those are of the electrons alone, and count the undoped crystal's own among them.", "The values without an axis are for grains of all orientations side by side.", "While one sign of carrier conducts, the coefficient depends on how the relaxation time changes with energy, and not on its length. The second set of values has scattering in proportion to the density of states, which in doped crystals missed measurements by more, nearly always falling short, and sometimes had the wrong sign.", "Doping only moves the Fermi level in the static crystal's bands, which is crude at 10²¹ per cm³. Phonon drag and polarons are left out, and whether the crystal can be so doped or so heated isn't calculated.", "The remaining notes are on the crystal's structure and ground state.", "Without spin–orbit coupling, a narrow gap in r²SCAN+rVV10 of a compound of Sb, Te, Hg or Tl can be too wide as well as too narrow."], "caution": "Some of these results are doubtful; see the notes after them.", "values": {"net_doping_per_cm3": [1e+18, 1e+19, 1e+20, 1e+21], "seebeck_coefficient_microvolt_per_K": {"300 K": [-485, -288, -115, -58], "600 K": [-598, -402, -221, -94], "900 K": [-483, -472, -285, -123]}, "seebeck_coefficient_with_scattering_by_density_of_states_microvolt_per_K": {"300 K": [-447, -251, -65, -55], "600 K": [-522, -324, -135, -65], "900 K": [-533, -386, -198, -80]}, "seebeck_coefficient_by_axis_microvolt_per_K": {"a": {"300 K": [-484, -286, -108, -50], "600 K": [-584, -387, -204, -81], "900 K": [-453, -452, -265, -107]}, "c": {"300 K": [-488, -294, -141, -70], "600 K": [-640, -444, -264, -116], "900 K": [-553, -516, -327, -148]}}, "conductivity_over_relaxation_time_1e18_per_ohm_m_s": {"300 K": [0.039, 0.38, 3.6, 26], "600 K": [0.033, 0.33, 3.2, 26], "900 K": [0.044, 0.3, 2.9, 25]}, "conductivity_over_relaxation_time_by_axis_1e18_per_ohm_m_s": {"a": {"300 K": [0.046, 0.46, 4.2, 24], "600 K": [0.038, 0.37, 3.4, 23], "900 K": [0.046, 0.31, 2.9, 22]}, "c": {"300 K": [0.024, 0.24, 2.4, 29], "600 K": [0.025, 0.25, 2.6, 30], "900 K": [0.04, 0.27, 2.8, 30]}}, "undoped_seebeck_coefficient_microvolt_per_K": {"600 K": -306, "900 K": -217}, "undoped_seebeck_coefficient_with_scattering_by_density_of_states_microvolt_per_K": {"600 K": -780, "900 K": -519}, "undoped_seebeck_coefficient_by_axis_microvolt_per_K": {"a": {"600 K": -308, "900 K": -175}, "c": {"600 K": -302, "900 K": -320}}, "undoped_conductivity_over_relaxation_time_1e18_per_ohm_m_s": {"600 K": 0.00064, "900 K": 0.029}, "undoped_conductivity_over_relaxation_time_by_axis_1e18_per_ohm_m_s": {"a": {"600 K": 0.00071, "900 K": 0.031}, "c": {"600 K": 0.00049, "900 K": 0.026}}, "undoped_carriers_of_each_sign_per_cm3": {"600 K": 1.3e+16, "900 K": 6.8e+17}, "fermi_level_above_the_conduction_band_bottom_eV": {"300 K": [-0.09, -0.02, 0.07, 0.24], "600 K": [-0.23, -0.11, 0.03, 0.24], "900 K": [-0.38, -0.22, -0.03, 0.22]}, "conductivity_mass_in_electron_masses": {"300 K": [0.73, 0.73, 0.78, 1.1], "600 K": [0.84, 0.85, 0.89, 1.1], "900 K": [0.96, 0.96, 0.99, 1.1]}, "seebeck_mass_in_electron_masses": {"300 K": [0.93, 0.93, 0.92, 2.0], "600 K": [1.1, 1.1, 1.2, 1.7], "900 K": [1.3, 1.3, 1.4, 1.6]}, "highest_power_factor_over_relaxation_time_1e10_W_per_m_K2_s": {"300 K": 10, "600 K": 24, "900 K": 39}, "doping_at_that_power_factor_per_cm3": {"300 K": 7e+20, "600 K": 7e+20, "900 K": 7e+20}, "seebeck_coefficient_at_that_power_factor_microvolt_per_K": {"300 K": -74, "600 K": -119, "900 K": -147}, "with_a_coefficient_of_at_least_100_microvolt_per_K": {"highest_power_factor_over_relaxation_time_1e10_W_per_m_K2_s": {"300 K": 4.8}, "doping_at_that_power_factor_per_cm3": {"300 K": 1e+20}, "seebeck_coefficient_at_that_power_factor_microvolt_per_K": {"300 K": -101}}, "gap_of_these_bands_eV": 1.0}, "structure": {"cell": {"a": 7.967, "c": 4.415}, "sites": [["Ba", "2a", 0, 0, 0], ["Te", "2c", 0, 0.5, 0.1175], ["Te", "4e", 0.2001, 0.7001, 0.4961]], "relaxed_in": "r²SCAN+rVV10", "starting_structure": "a calculated one from the Materials Project"}, "ground_state": {"method": "r²SCAN+rVV10", "program": "dft", "energy_above_hull_meV_per_atom": 0, "magnetic_order": "none"}, "notes_on_the_results": {"notes": ["The undoped crystal's own electrons and holes change the coefficient by 10 μV/K or more up to 10¹⁸ per cm³ at 900 K, and the second set's often at heavier doping and lower temperature too. Those values hang on the gap, and on giving electrons and holes the same relaxation time. r²SCAN usually makes a gap too narrow. HSE06 gives these bands a gap of 1.38 eV.", "The bands have a gap of 1.00 eV, against a gap of 1.11 eV without spin–orbit coupling.", "Within 0.3 eV of their bottom, the conduction bands have minima at a point near k = (0.04, 0, 0.08) (2 valleys), at a point near k = (0.4, 0.38, 0) (4 valleys, with one spin, 0.16 eV higher), at a point near k = (0.5, 0.33, 0) (4 valleys, with one spin, 0.17 eV higher) and at M (one valley, with one spin, 0.25 eV higher). Here k is in the reciprocal axes of the conventional cell. Valleys with a barrier of under 15 meV between them count as one. Where the coupling parts the spins, a valley that is named for a point may lie beside it.", "The undoped values hang on the gap, and the coefficient above all on the assumption that electrons and holes have the same relaxation time. At 600 K they hold only for a perfect crystal, since a real one's defects can outnumber so few carriers. At 600 K the coefficient can be tens of μV/K off, since the sums count no state over 18 kT from the Fermi level. At 300 K the gap is too wide for the sums to give them.", "The highest power factor is sought among the dopings of 10¹⁷ to 10²¹ per cm³ that give the coefficient the carriers' own sign, and leave the Fermi level within 0.5 eV of the gap. At 300 K its coefficient is under 100 μV/K in size, so the carriers' own conduction of heat would leave a poor thermoelectric."], "on_the_method": {"known_error": "In our only tests with gaps over 1 eV in r²SCAN, on three oxides and TiCoSb, whose gaps reach 2.2 eV, it fell short of all 14 measured coefficients, typically by a third."}}, "run_times": {"this_property": ["r²SCAN single point, 2 runs (8 atoms): 7 s (45 k-points) and 15 s (160 k-points) on 4 vCPUs (AMD EPYC).", "r²SCAN single point with band energies, 4 runs (8 atoms, 45 k-points): from 9 s (bands at 13 k-points) to 17 s (bands at 41 k-points) on 4 vCPUs (AMD EPYC), summing to 56 s.", "r²SCAN+SOC single point with band energies, 3 runs (8 atoms, 45 k-points): from 24 s (bands at 27 k-points) to 60 s (bands at 122 k-points) on 16 vCPUs (AMD EPYC), summing to 2.4 min.", "BoltzTraP2, band interpolation and Boltzmann transport (8 atoms, 22 bands, 238 irreducible k-points): 4 s on 4 vCPUs (Intel Xeon).", "BoltzTraP2, band interpolation and search for valleys (8 atoms, 22 bands, 238 irreducible k-points): 2 s on 4 vCPUs (Intel Xeon).", "Together these used 44 vCPU-minutes."]}}